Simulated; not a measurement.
{"conductor": "NiAl (CsCl type)", "boundary": "Σ7 (321)[-111] symmetric tilt boundary", "disorientation_deg": 38.2, "guest": "Al in place of Ni", "series": ["The resistance that guests add to the Σ7 (321)[-111] symmetric tilt boundary of NiAl (CsCl type)", "The resistance that Al adds to conductors' grain boundaries"], "method": "Landauer transmission at zero bias between two semi-infinite perfect crystals, from plane-wave PAW DFT in our DFT code, in r²SCAN, PBEsol and LAK (the meta-GGA of Lebeda, Aschebrock and Kümmel), all on one structure. The junction's potential comes from a slab of 132 atoms, with about 15 Å or more of each crystal, k-points that span 38 Å or more, a Gaussian smearing of 0.1 eV and no search for lower electronic states. Each crystal's potential comes from a bulk run of its own. The plane waves fade out smoothly around 480 eV in r²SCAN, 360 eV in PBEsol and 570 eV in LAK. The conductance per area, G, is averaged over the electrons' energies at 300 K, with the atoms at rest, and is summed over 607 inequivalent k-points in r²SCAN, which the program refined. With G₁ and G₂ the perfect crystals' ballistic conductances, the specific resistance is 1/G − (1/G₁ + 1/G₂)/2, a formula that takes the arriving electrons' directions to be randomised. 1 fΩ m² is 10⁻¹⁵ Ω m². Those sizes and methods are of the cell with 3.26 guests per nm². The clean boundary has the same cutoffs, in its own repeat.", "structure_found_by": "The clean boundary is flat, ordered and at 0 K. 787 trials on interatomic potentials, ranked by the learned potential PET-MAD, proposed its forms, at the crystal's own composition. r²SCAN relaxed the best in a periodic bicrystal, whose boundaries are about 13 Å apart, and this is the lowest that ended soundly, or the simplest that ties with it. It was then set between two perfect crystals at r²SCAN's lattice, which were held at the offset of that bicrystal's grains, and r²SCAN relaxed the 20 Å between them again, in a slab with about 7 Å or more of each. At 1.09 guests per nm², a learned potential proposed the guest's sites, r²SCAN relaxed 7 of them, and the lowest sound one was taken. Each denser cell starts from that site in a smaller repeat, with no new search, so it needn't be the lowest form at its coverage, and whether it would form wasn't calculated. Every cell was relaxed as a bicrystal with guests at one of its two boundaries, whose grains could part and slide, and then between perfect crystals as the clean one was. The guests are an ordered array, and not a random one. The dilute guest had no moment over 0.1 μB, so no cell has spin.", "tests": "On 15 ordered grain boundaries in 11 conductors, 25 Å of each crystal in the slab changed the resistance by at most 0.5%. Relaxing a region about 10 Å thicker around each of those boundaries changed its resistance by at most 2%. As a second code, SIESTA with TBtrans repeated 200 of our smaller ordered boundaries in PBEsol, on the same structures and by the same formula. Of those, 95 had a guest, and 183 were drawn at random. It gave no result on 2 more. Our DFT code's whole resistance differed from SIESTA's by a median 1.3%, and by at most 20%. In seven null tests, in which the guest was the host's own atom in a shaken supercell, the resistance came within 1.5% of the clean boundary's, and our margin for a real change is twice that. Without the refined run, what the guests add in the main method moved by a median 0.2% of the clean boundary's resistance, and by at most 3%, in 51 cells of 19 cases. A null test at copper's coherent twin was then 3.6% off, so without that run the margin is 7% at a boundary that reflects under a tenth.", "lab_check": "We found no usable measurement of what a known amount of an impurity adds to a boundary's resistance. On elemental metals' clean boundaries this method missed its lab check, as in earlier studies, since real polycrystals resisted up to several times as much.", "the_dilute_site": {"about": "In r²SCAN, PBEsol and RPBE, on r²SCAN's structures, scaled to each method's lattice, at a fixed length and at 0 K. A negative energy favours the boundary over the guest's lowest such site in the bulk. In 20 tests, twice the area moved such an energy by about 0.04 eV on average (3 to 6% of the mean size), and by 0.2 eV at most. The lab check above isn't of these energies.", "sort": "in place of Ni", "distance_from_the_boundary's_plane_A": 1.03, "segregation_energy_eV": {"r²SCAN": -0.89, "PBEsol": -0.94, "RPBE": -0.85}}, "by_coverage": [{"guests_per_nm2": 1.09, "guests'_spacing_along_their_rows_and_between_those_A": [9.1, 10.1], "doubts": ["Some of these results are doubtful; see the notes after them."], "results": {"r²SCAN": {"specific_resistance_fOhm_m2": 0.782, "conductance_per_fOhm_m2": 0.5747, "perfect_crystal's_ballistic_conductance_per_fOhm_m2": 1.04, "percent_of_channels_reflected": 44.9, "program's_estimate_of_the_k_sum's_error_in_the_conductance_percent": 0.7}, "PBEsol": {"specific_resistance_fOhm_m2": 0.749, "conductance_per_fOhm_m2": 0.5872, "perfect_crystal's_ballistic_conductance_per_fOhm_m2": 1.05, "percent_of_channels_reflected": 44.0, "program's_estimate_of_the_k_sum's_error_in_the_conductance_percent": 0.6}, "LAK": {"specific_resistance_fOhm_m2": 0.834, "conductance_per_fOhm_m2": 0.5576, "perfect_crystal's_ballistic_conductance_per_fOhm_m2": 1.04, "percent_of_channels_reflected": 46.5, "program's_estimate_of_the_k_sum's_error_in_the_conductance_percent": 0.7}}, "clean_boundary's_specific_resistance_fOhm_m2": {"r²SCAN": 0.739, "PBEsol": 0.709, "LAK": 0.79}, "added_resistance_fOhm_m2": {"r²SCAN": 0.043, "PBEsol": 0.039, "LAK": 0.044}, "added_as_percent_of_the_clean": {"r²SCAN": 6, "PBEsol": 6, "LAK": 6}, "agreement": "All 3 methods with a value have it raise the resistance, by 6%.", "in_r²SCAN": {"guest's_neighbours_within_1.25_times_its_shortest_bonds_A": {"Ni": [2.46, 2.46, 2.47, 2.89], "Al": [2.52, 2.58, 2.6, 2.61, 2.92, 2.93]}, "widening_over_the_clean_boundary_A": 0.09, "grains'_slide_from_the_start_A": 0.03, "largest_change_in_a_distance_under_3.5_A_from_the_start_A": 0.05, "guest's_Bader_charge_e": "left out, as the program doubted its basins"}, "notes_on_the_results": {"doubts": ["In r²SCAN and PBEsol and LAK this cell or the clean one lacks the second, refined self-consistent run, so their difference is less sure."]}}, {"guests_per_nm2": 3.26, "guests'_spacing_along_their_rows_and_between_those_A": [5.0, 6.2], "doubts": ["Some of these results are doubtful; see the notes after them."], "results": {"r²SCAN": {"specific_resistance_fOhm_m2": 0.733, "conductance_per_fOhm_m2": 0.5924, "perfect_crystal's_ballistic_conductance_per_fOhm_m2": 1.05, "percent_of_channels_reflected": 43.4, "program's_estimate_of_the_k_sum's_error_in_the_conductance_percent": 0.6}, "PBEsol": {"specific_resistance_fOhm_m2": 0.695, "conductance_per_fOhm_m2": 0.6068, "perfect_crystal's_ballistic_conductance_per_fOhm_m2": 1.05, "percent_of_channels_reflected": 42.2, "program's_estimate_of_the_k_sum's_error_in_the_conductance_percent": 0.6}, "LAK": {"specific_resistance_fOhm_m2": 0.78, "conductance_per_fOhm_m2": 0.5752, "perfect_crystal's_ballistic_conductance_per_fOhm_m2": 1.04, "percent_of_channels_reflected": 44.9, "program's_estimate_of_the_k_sum's_error_in_the_conductance_percent": 0.7}}, "clean_boundary's_specific_resistance_fOhm_m2": {"r²SCAN": 0.739, "PBEsol": 0.709, "LAK": 0.79}, "added_resistance_fOhm_m2": {"r²SCAN": -0.007, "PBEsol": -0.014, "LAK": -0.01}, "added_as_percent_of_the_clean": {"r²SCAN": -1, "PBEsol": -2, "LAK": -1}, "agreement": "The change is within our margin of 3% in every method.", "in_r²SCAN": {"guest's_neighbours_within_1.25_times_its_shortest_bonds_A": {"Ni": [2.39, 2.41, 2.56, 2.57], "Al": [2.55, 2.65, 2.66, 2.67, 2.92]}, "widening_over_the_clean_boundary_A": 0.27, "grains'_slide_from_the_start_A": 0.64, "largest_change_in_a_distance_under_3.5_A_from_the_start_A": 0.86, "guest's_Bader_charge_e": "left out, as the program doubted its basins"}, "notes_on_the_results": {"doubts": ["From its start at the searched site the grains slid by 0.6 Å, and neighbours' distances changed by up to 0.9 Å. So the boundary has changed its form, and the added resistance includes that.", "In r²SCAN and PBEsol and LAK this cell or the clean one lacks the second, refined self-consistent run, so their difference is less sure."]}}], "the_boundary": {"about": "In r²SCAN, for the clean boundary in the periodic bicrystal. A bond joins unlike atoms within 3.1 Å. An atom is disturbed if its neighbours lie, as a root mean square, over a tenth of the shortest bond from their places in either grain.", "lattice_constants_A": [2.864, 2.864, 2.864], "energy_J_m2": 1.101, "excess_volume_A3_per_A2": 0.23, "repeat's_area_A2": 30.7, "the_boundary's_plane_is": "no mirror or glide plane", "disturbed_atoms_per_nm2": 52.1, "net_bonds_missing_per_nm2": 16.3, "shortest_distances_A": {"bicrystal": {"Al–Al": 2.64, "Al–Ni": 2.34, "Ni–Ni": 2.56}, "bulk": {"Al–Al": 2.86, "Al–Ni": 2.48, "Ni–Ni": 2.86}}}, "structure_at_3.26_guests_per_nm2": {"guest's_place_among_the_atoms_between_counted_from_0": 23, "repeat_in_the_plane_A": [[4.9602, 0.0, 0.0], [1.6534, 6.1864, 0.0]], "lower_crystal": {"fills_the_heights_below_A": 3.175, "vectors_A": [[-4.9602, 0.0, 0.0], [-1.6534, -6.1864, 0.0], [1.6534, 2.2094, 0.7654]], "atoms_A": [["Ni", 4.893, 4.34, 6.62], ["Al", 5.719, 4.782, 8.916]]}, "atoms_between_A": [["Al", 2.408, 1.693, 3.557], ["Ni", 4.889, 1.69, 3.562], ["Al", 4.062, 3.902, 4.327], ["Ni", 1.578, 3.902, 4.335], ["Al", 5.717, 6.111, 5.096], ["Ni", 3.232, 6.118, 5.078], ["Al", 0.751, 2.13, 5.866], ["Ni", 3.227, 2.136, 5.848], ["Ni", 4.895, 4.336, 6.634], ["Al", 2.415, 4.348, 6.623], ["Al", 2.39, 0.366, 7.359], ["Ni", 4.869, 0.36, 7.416], ["Al", 4.067, 2.575, 8.139], ["Ni", 1.593, 2.594, 8.18], ["Ni", 3.306, 4.765, 8.917], ["Al", 5.752, 4.799, 8.938], ["Ni", 3.148, 0.846, 9.616], ["Al", 0.727, 0.757, 9.679], ["Ni", 4.894, 3.023, 10.412], ["Al", 2.376, 3.123, 10.523], ["Al", 4.219, 5.191, 11.272], ["Al", 4.055, 1.309, 11.761], ["Ni", 1.61, 1.216, 11.875], ["Al", 1.876, 5.346, 12.547], ["Ni", 2.958, 3.226, 12.946], ["Al", 5.394, 3.175, 13.076], ["Al", 3.005, 0.939, 14.049], ["Ni", 0.522, 0.936, 14.115], ["Al", 3.24, 4.91, 14.774], ["Ni", 5.719, 4.965, 14.813], ["Ni", 4.132, 2.775, 15.398], ["Al", 1.621, 2.741, 15.516], ["Ni", 2.336, 0.5, 16.319], ["Al", 4.824, 0.531, 16.342], ["Ni", 2.386, 4.486, 17.059], ["Al", 4.867, 4.486, 17.065], ["Al", 3.222, 2.294, 17.798], ["Ni", 0.741, 2.292, 17.813], ["Ni", 4.01, 0.088, 18.606], ["Al", 1.541, 0.078, 18.606], ["Ni", 4.031, 4.054, 19.348], ["Al", 1.555, 4.058, 19.357], ["Ni", 2.39, 1.851, 20.123], ["Al", 4.867, 1.849, 20.12], ["Al", 4.862, 5.821, 20.893], ["Ni", 2.38, 5.824, 20.901], ["Al", 3.22, 3.612, 21.653], ["Ni", 5.702, 3.609, 21.653], ["Al", 1.569, 1.403, 22.422], ["Ni", 4.052, 1.403, 22.423], ["Al", 1.564, 5.379, 23.19], ["Ni", 4.044, 5.379, 23.185]], "upper_crystal": {"fills_the_heights_above_A": 23.572, "vectors_A": [[4.9602, 0.0, 0.0], [1.6534, 6.1864, 0.0], [-1.6534, -2.2094, 0.7654]], "atoms_A": [["Ni", 2.396, 1.846, 20.127], ["Al", 1.569, 1.404, 22.423]]}}, "run_times": ["r²SCAN relaxation between two leads, in our DFT code (88 atoms): 15 s on one H200.", "r²SCAN relaxation of a bicrystal and its third vector, in our DFT code, 2 runs (204 atoms): 167 s each on 32 vCPUs (AMD EPYC, AMD EPYC 9755).", "r²SCAN relaxation between two leads, in our DFT code, 2 runs (88 to 258 atoms): 139 to 1,284 s each on 32 vCPUs (Intel Xeon).", "r²SCAN transmission in our DFT code, 2 runs (132 to 390 atoms): 90 to 301 s each on one H100.", "PBEsol transmission in our DFT code, 2 runs (132 to 390 atoms): 77 to 260 s each on one H100.", "LAK transmission in our DFT code (390 atoms): 685 s on one H100.", "r²SCAN transmission in our DFT code (132 atoms): 1,611 s on 32 vCPUs (AMD EPYC 9755).", "PBEsol transmission in our DFT code (132 atoms): 556 s on 32 vCPUs (AMD EPYC).", "LAK transmission in our DFT code, 2 runs (132 atoms): 1,035 to 3,815 s each on 32 vCPUs (AMD EPYC, AMD EPYC 9755).", "r²SCAN relaxation of a bicrystal and its third vector, in our DFT code, 2 runs (68 atoms): 146 to 216 s each on 16 vCPUs (Intel Xeon, Intel Xeon 6975P-C)."]}